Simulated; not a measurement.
{"series": "The intrinsic stacking fault on (1 1 1) in zinc-blende CdTe, by biaxial strain", "what_changes": "the biaxial strain", "about": "These values are gathered from the members' own records, and the series may have further members that aren't given here. A pair of members is compared in the methods that have both. The methods disagree on it if two put it in opposite orders, each by more than any stated margin, and it's otherwise too close to tell if one is within that margin. Signs are counted likewise. A percentage is null where the mean size is within the margin. Agreement between methods doesn't show that they're right.", "quantities": [{"quantity": "the fault's energy, in mJ/m²", "methods_and_checks": [{"for": ["−2% of biaxial strain", "+2% of biaxial strain"], "about": "r²SCAN relaxed a member in the DFT code, with plane waves and PAW, and any other functional is a single point on that structure, scaled to its own volume but for HSE06 and TASK. The strain lies in the fault's plane, and the crystal is free along the normal. Against measured intrinsic, I2 and single Shockley faults in 20 semiconductors, the median error was 10% (6 mJ/m²) in r²SCAN, 11% in HSE06, 18% in PBEsol and 29% in LDA. r²SCAN missed by a factor of 1.7 to 4.6 in ZnO, where it was low, and in GaN, InN, BeO, ZnS and ZnSe, where it was high. Other stackings' energies weren't checked. The effect of strain or of carriers hasn't been checked against measurements."}, {"for": ["none"], "about": "r²SCAN relaxed a member in the DFT code, with plane waves and PAW, and any other functional is a single point on that structure, scaled to its own volume but for HSE06 and TASK. Against measured intrinsic, I2 and single Shockley faults in 20 semiconductors, the median error was 10% (6 mJ/m²) in r²SCAN, 11% in HSE06, 18% in PBEsol and 29% in LDA. r²SCAN missed by a factor of 1.7 to 4.6 in ZnO, where it was low, and in GaN, InN, BeO, ZnS and ZnSe, where it was high. Other stackings' energies weren't checked."}], "members": [{"member": "−2% of biaxial strain", "r2SCAN": 6.9, "HSE06": 7.2, "PBEsol": 9.0, "LDA": 10.4}, {"member": "none", "r2SCAN": 9.3, "HSE06": 9.2, "PBEsol": 11.8, "LDA": 14.4}, {"member": "+2% of biaxial strain", "r2SCAN": 11.4, "HSE06": 10.7, "PBEsol": 14.2, "LDA": 17.9}], "agreement": {"margin": 2.0, "all methods": {"on_each_member's_sign": {"agree": 3, "disagree": 0}, "on_each_pair's_order": {"agree": 1, "disagree": 0, "too_close_to_tell": 2}}, "HSE06 against r2SCAN": {"on_each_member's_sign": {"agree": 3, "disagree": 0}, "on_each_pair's_order": {"agree": 1, "disagree": 0, "too_close_to_tell": 2}, "mean_difference": -0.167, "mean_absolute_difference_as_percent_of_the_mean_size": 4.0, "mean_absolute_difference_in_changes_between_members_as_percent_of_their_mean_size": 22.2}, "PBEsol against r2SCAN": {"on_each_member's_sign": {"agree": 3, "disagree": 0}, "on_each_pair's_order": {"agree": 3, "disagree": 0}, "mean_difference": 2.47, "mean_absolute_difference_as_percent_of_the_mean_size": 26.8, "mean_absolute_difference_in_changes_between_members_as_percent_of_their_mean_size": 15.6}, "LDA against r2SCAN": {"on_each_member's_sign": {"agree": 3, "disagree": 0}, "on_each_pair's_order": {"agree": 3, "disagree": 0}, "mean_difference": 5.03, "mean_absolute_difference_as_percent_of_the_mean_size": 54.7, "mean_absolute_difference_in_changes_between_members_as_percent_of_their_mean_size": 66.7}}}, {"quantity": "the narrowing of the gap in the repeated cell, in eV", "methods_and_checks": [{"for": ["−2% of biaxial strain", "+2% of biaxial strain"], "about": "Repeating the fault confines an edge that it doesn't bind, which lessens a narrowing or makes it negative. A lone fault has no such part. r²SCAN relaxed a member in the DFT code, with plane waves and PAW, and any other functional is a single point on that structure, scaled to its own volume but for HSE06 and TASK. Against 12 measured falls of an exciton's energy at stacking faults, HSE06's narrowing had a median error of 23% (0.03 eV). It was within 15% for six of seven faults in 4H-SiC and 78% too large for the (4,1) fault, and 31 to 52% too small in GaN, ZnO and GaAs. Other boundaries' levels weren't checked. Cells half as long again moved five narrowings by 0.02 eV (14%) on average, and more than doubled 3C-SiC's, which is polar. The effect of strain or of carriers hasn't been checked against measurements."}, {"for": ["none"], "about": "Repeating the fault confines an edge that it doesn't bind, which lessens a narrowing or makes it negative. A lone fault has no such part. r²SCAN relaxed a member in the DFT code, with plane waves and PAW, and any other functional is a single point on that structure, scaled to its own volume but for HSE06 and TASK. Against 12 measured falls of an exciton's energy at stacking faults, HSE06's narrowing had a median error of 23% (0.03 eV). It was within 15% for six of seven faults in 4H-SiC and 78% too large for the (4,1) fault, and 31 to 52% too small in GaN, ZnO and GaAs. Other boundaries' levels weren't checked. Cells half as long again moved five narrowings by 0.02 eV (14%) on average, and more than doubled 3C-SiC's, which is polar."}], "members": [{"member": "−2% of biaxial strain", "HSE06": -0.003, "r2SCAN": -0.005, "TASK": -0.005}, {"member": "none", "HSE06": -0.004, "r2SCAN": -0.004, "TASK": -0.005}, {"member": "+2% of biaxial strain", "HSE06": -0.013, "r2SCAN": -0.013, "TASK": -0.013}], "agreement": {"margin": 0.01, "all methods": {"on_each_member's_sign": {"agree": 1, "disagree": 0, "too_close_to_tell": 2}, "on_each_pair's_order": {"agree": 0, "disagree": 0, "too_close_to_tell": 3}}, "r2SCAN against HSE06": {"on_each_member's_sign": {"agree": 1, "disagree": 0, "too_close_to_tell": 2}, "on_each_pair's_order": {"agree": 0, "disagree": 0, "too_close_to_tell": 3}, "mean_difference": -0.000667, "mean_absolute_difference_as_percent_of_the_mean_size": null, "mean_absolute_difference_in_changes_between_members_as_percent_of_their_mean_size": null}, "TASK against HSE06": {"on_each_member's_sign": {"agree": 1, "disagree": 0, "too_close_to_tell": 2}, "on_each_pair's_order": {"agree": 0, "disagree": 0, "too_close_to_tell": 3}, "mean_difference": -0.001, "mean_absolute_difference_as_percent_of_the_mean_size": null, "mean_absolute_difference_in_changes_between_members_as_percent_of_their_mean_size": null}}}]}